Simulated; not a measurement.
{"formula": "MgAuF5", "space_group": "P-1", "property": "elastic stiffness", "method": {"name": "r²SCAN, from the stresses under strains of about 1% with the atoms relaxed, at 0 K", "program": "dft", "known_error": "In our tests of r²SCAN on semiconductors and insulators without moments, the bulk modulus was typically 6% from the measured one (167 crystals), and the shear modulus 4%, mostly too high (57)."}, "notes": ["The constants are the independent ones, in Voigt's notation, with x along a and y in the plane of a and b.", "The first three moduli are a polycrystal's, as Hill's means of Reuss's and Voigt's bounds, and they give the sound speeds and the Debye temperature. The hydrostatic bulk modulus is a single crystal's, in the limit of zero pressure. The minimum conductivity is Cahill's estimate of what vibrations alone would carry in the same solid fully disordered, at high temperature, and isn't the crystal's.", "An elastically stable crystal can still have unstable vibrations.", "The values leave out spin–orbit coupling.", "The remaining notes are on the crystal's structure and ground state.", "In our tests on compounds of Rh, Ir, Pd, Pt or Au with oxygen or a halogen, the gap in r²SCAN was typically 30 to 50% narrower than HSE06's, which may itself be too wide."], "caution": "Some of these results are doubtful; see the notes after them.", "values": {"bulk_modulus_GPa": 38.3, "shear_modulus_GPa": 22.4, "young_modulus_GPa": 56.3, "poisson_ratio": 0.26, "elastically_stable": true, "elastic_constants_GPa": {"C11": 139, "C12": 19.5, "C13": 24.7, "C22": 42.5, "C23": 27.7, "C33": 71.4, "C44": 41.0, "C55": 25.4, "C66": 22.7, "C14": 12.0, "C15": -1.9, "C16": -1.5, "C24": -1.0, "C25": -2.8, "C26": -9.8, "C34": 2.9, "C35": -11.1, "C36": -10.4, "C45": -23.8, "C46": -1.6, "C56": 6.0}, "density_g_per_cm3": 5.5, "hydrostatic_bulk_modulus_GPa": 32.5, "bulk_modulus_bounds_GPa": [32.5, 44.1], "shear_modulus_bounds_GPa": [14.9, 29.9], "universal_anisotropy_index": 5.4, "bulk_over_shear_modulus": 1.71, "young_moduli_along_x_y_z_GPa": [118, 29.0, 46.5], "linear_compressibilities_along_x_y_z_per_TPa": [2.95, 20.3, 7.53], "longitudinal_sound_speed_km_per_s": 3.52, "transverse_sound_speed_km_per_s": 2.02, "mean_sound_speed_km_per_s": 2.24, "debye_temperature_K": 280, "minimum_lattice_thermal_conductivity_W_per_m_K": 0.74}, "structure": {"cell": {"a": 3.807, "b": 4.985, "c": 5.4, "alpha": 91.22, "beta": 97.67, "gamma": 109.53}, "sites": [["Mg", "1a", 0, 0, 0], ["Au", "1g", 0, 0.5, 0.5], ["F", "1d", 0.5, 0, 0], ["F", "2i", 0.14, 0.3629, 0.8157], ["F", "2i", 0.1842, 0.2353, 0.3363]], "relaxed_in": "r²SCAN", "starting_structure": "a calculated one, made by putting other elements into a structure from the Materials Project or the Crystallography Open Database and relaxing it with the learned potential PET-OMat"}, "ground_state": {"method": "r²SCAN", "program": "dft", "energy_above_hull_meV_per_atom": 17, "magnetic_order": "none"}, "notes_on_the_results": {"notes": ["The crystal is so anisotropic that its polycrystal's moduli are only a rough guide."]}, "run_times": {"this_property": ["r²SCAN relaxation in a fixed cell for the elastic constants, 13 runs (7 atoms, 192 k-points): from 6 s (1 step) to 10 s (4 steps) on 16 vCPUs (AMD EPYC), summing to 1.8 min."]}}